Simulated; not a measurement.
{"formula": "TaF5", "space_group": "C2/m", "property": "orbital make-up of the electronic states", "method": {"name": "r²SCAN+rVV10, with Löwdin's projections of the states", "program": "our DFT code", "known_error": "In our tests on 61 crystals, our DFT code and VASP agreed within 0.05 eV on a centre and 1 point on a share nine times in ten, but another choice of orbitals often changes a share by 10 to 60% of itself, and typically moves a centre by 0.1 eV, or by 0.3 for an early metal's d and 0.7 for a metal's p."}, "notes": ["Our DFT code projects the states on free atoms' orbitals, made orthogonal by Löwdin's method, and our own script averages over energy, so counts and shares are approximate.", "A shell's centre is the mean energy of the middle 80% of its filled states, over all its element's atoms, and its marks are the means around their 10% and 90% points. Its count includes its share of the bonds, so a formally empty shell has one too.", "What a shell has below the lowest energy that is counted, as in the 2s bands of N, O and F, is left out, so its count can be short.", "Energies are from the valence-band top, and states are counted down to −12 eV. A shell may have gaps between its marks, so its centre is a mean and needn't be a level. Weight in a distant band can pull a mark far out, and the centre too.", "The shares of the highest filled and the lowest empty state are means over any states that are degenerate with them. Those within 0.3 eV can differ, since a flatter band nearby can outweigh that state.", "The rest of the states lies in shells that aren't named, such as most elements' outer s, or in no orbital, as between the atoms. Most metals' empty p shells aren't projected on, so their neighbours' counts and shares take in part of that weight.", "These states are calculated without spin–orbit coupling, which would split Ta 5d.", "The remaining notes are on the crystal's structure and ground state.", "In a crystal of molecules, the gap in r²SCAN+rVV10 was typically 35 to 45% narrower than by G₀W₀ in our tests."], "structure": {"cell": {"a": 9.354, "b": 14.147, "c": 4.857, "beta": 98.85}, "sites": [["Ta", "4g", 0, 0.2057, 0], ["Ta", "4i", 0.2628, 0, 0.7391], ["F", "4i", 0.1266, 0, 0.4163], ["F", "4i", 0.3505, 0, 0.1134], ["F", "8j", 0.1142, 0.1875, 0.3463], ["F", "8j", 0.1232, 0.0962, 0.8794], ["F", "8j", 0.1221, 0.2913, 0.8731], ["F", "8j", 0.1278, 0.4018, 0.359]], "relaxed_in": "r²SCAN+rVV10", "starting_structure": "a measured one from the Crystallography Open Database"}, "values": {"filled_shells": {"Ta 5d": {"electrons_per_atom": 2.0, "centre_eV": -2.9, "lower_mark_eV": -4.4, "upper_mark_eV": -1.7}, "F 2p": {"electrons_per_atom": 5.5, "centre_eV": -1.52, "lower_mark_eV": -3.5, "upper_mark_eV": -0.2}}, "shares_within_0.3_eV_of_the_valence_band_top_percent": {"F 2p": 99, "Ta 5d": 1, "the rest": 1}, "shares_within_0.3_eV_of_the_conduction_band_bottom_percent": {"Ta 5d": 79, "F 2p": 19, "the rest": 2}, "shares_of_the_highest_filled_state_percent": {"F 2p": 99, "Ta 5d": 1, "the rest": 1}, "shares_of_the_lowest_empty_state_percent": {"Ta 5d": 79, "F 2p": 18, "the rest": 3}}, "ground_state": {"method": "r²SCAN+rVV10", "program": "our DFT code", "energy_above_hull_meV_per_atom": 0, "magnetic_order": "none"}, "notes_on_the_results": {"notes": ["The remaining notes are on the crystal's structure and ground state.", "Its volume ends 7% smaller than in the measured structure from which it began. The calculation leaves out thermal and zero-point expansion."]}, "run_times": {"this_property": ["Our DFT code, r²SCAN+rVV10 single point with density of states (24 atoms, 96 k-points, 588-point k-mesh for the density of states): 53 s on 16 vCPUs (AMD EPYC)."]}}